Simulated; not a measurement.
{"step": "SiClCH2CHCH2* → SiCH2CHCH2* + Cl*", "face": "IrSi(011)", "about": "Part of a network of reactions for the thermal atomic layer deposition of IrSi on itself. The slab was cut from the crystal at rev-vdW-DF2's lattice (a = 5.556, b = 3.295, c = 6.265 Å), and is 7.4 Å thick, with its lowest 50% of atoms held and Si outermost. In rev-vdW-DF2 it had the lowest surface energy, by only 1 to 3%, of 38 endings of 9 low-index faces that aren't polar, each in its smallest cell, at chemical potentials midway between those of the film's equilibria with its two neighbouring solids. In rev-vdW-DF2's tests of this slab with Cl, CO and an adatom, a finer k-mesh than the energies' moved an energy of adsorption by up to 0.03 eV (1.6%), and more held layers by 0.07 eV (4.1%), where the percentages are of those energies' mean size.", "method": "Plane-wave PAW DFT in our DFT code. rev-vdW-DF2 made the structures and vibrations, from starts that learned potentials proposed, and r²SCAN+rVV10, optB88-vdW and RPBE are single points on those structures. optB88-vdW is close kin to rev-vdW-DF2, so their agreement shows little, and RPBE has no dispersion, so it binds large fragments too weakly. A star marks what is adsorbed. Each fragment is alone in its cell on a clean face, where a film that grows is crowded and rough. Energies are electronic, with no zero-point energy unless they say so. The slab is Ir48Si48, with its lowest 48 atoms held, in a cell of 1.57 nm² by 25 Å, with a dipole correction. Its k-mesh is 2×2 shifted for structures and 2×2 shifted for energies, which are extrapolated from a Gaussian smearing of 0.2 eV. Each energy had a search for lower electronic states. rev-vdW-DF2's also tested for a magnet, and the other methods have spin only where it found one. Wavenumbers are with the slab held still, so by the reduced mass the stretch of a bond to one of its atoms is too low, by up to about half where that atom is much the lighter. Reactants and products are each at their lowest found, and apart, from runs that aren't among those timed here. Atoms count as bonded within 1.22 times the sum of their covalent radii plus 0.1 Å, and hollows of different stacking aren't told apart.", "search": "The learned potential PET-MAD began 18 scans and 40 guesses with the bonds half made, and refined the lowest, which it also tried at 24 other places. Another learned potential climbed from 32 copies of the lowest tops. DFT tried 4 of the lowest paths, and a lower one may exist. Moves between sites and conformers are taken to be faster than the step. One calculator jumped between all these structures, which is the likely cause of any warning on its trajectory's energy.", "known_errors": ["Against 15 barriers of small molecules on Ru, Rh, Ir and NiAl, derived from measurements (three are those of functionals that match molecular beams, one of them RPBE), the mean absolute error was 0.41 eV (46% of the mean size) in rev-vdW-DF2, 0.50 (55%) in r²SCAN+rVV10, 0.35 (39%) in optB88-vdW and 0.16 (18%) in RPBE. On average rev-vdW-DF2 put the 7 from the gas 0.56 eV (77%) too low, the 5 splittings on the surface 0.29 eV (31%) too low and the 3 recombinations 0.28 eV (22%) too high. In rev-vdW-DF2, 29 differences between them of over 0.2 eV (0.87 on average) were 58% off, and 86% had the right sign. So rev-vdW-DF2 missed our pass mark (0.2 eV and 25%, with differences under 50% off and 85% right in sign). RPBE met it. Trends between faces are barely tested. No measured case had a halogen, a precursor or a large ligand, or was on Mo or a silicide.", "A random 162 steps were searched again on PET-MAD alone, about three times as hard and from another seed. In rev-vdW-DF2 its top was over 0.1 eV lower (about 14% of a typical barrier) in 24, and that much higher in 11. Only 10 of the lower ones were converged saddles that lead to the products, and those were at most 0.5 eV lower.", "As a test of the program alone, VASP made r²SCAN+rVV10 single points on the same structures for 1099 steps of smaller fragments without spin. Its barriers differed from our DFT code's by a mean 0.004 eV (0.6% of their mean size), and by at most 0.03."], "outcome": "The top is a saddle that was converged on DFT's forces, with a negative curvature along its mode. DFT relaxations from its two sides gave the structures before and after it. Those could stop at 0.05 eV/Å, so either may be a shelf and no true minimum.", "top_above_the_reactants_eV": {"rev-vdW-DF2": 0.42, "r²SCAN+rVV10": 0.47, "optB88-vdW": 0.45, "RPBE": 0.35, "range": "0.12 eV, 28% of their mean size (0.05 eV without RPBE)"}, "reaction_energy_eV": {"rev-vdW-DF2": 0.01, "r²SCAN+rVV10": 0.16, "optB88-vdW": -0.12, "RPBE": -0.44, "range": "0.60 eV, 329% of their mean size (0.28 eV without RPBE)", "signs": "differ"}, "rates": {"about": "By transition-state theory, at kT/h over the highest in free energy of the top and the two sides, with no tunnelling, diffusion or count of equivalent paths. Where two fragments meet, a constant is per site, and is to be multiplied by both coverages. The adsorbate's atoms vibrate harmonically on a rigid slab, with imaginary modes and those under 50 cm⁻¹ raised to that, which understates the entropy of what is loosely bound.", "°C": [200, 300, 400], "forward": {"rev-vdW-DF2_zero_point_change_to_the_top_eV": -0.01, "rev-vdW-DF2_prefactor_over_the_top_at_300_°C_per_s": "2.0e+12", "log10_rate_constant_per_s": {"rev-vdW-DF2": [7.9, 8.7, 9.2], "r²SCAN+rVV10": [7.4, 8.3, 8.9], "optB88-vdW": [7.6, 8.4, 9.0], "RPBE": [8.6, 9.3, 9.7], "range": [1.2, 1.0, 0.8], "range_without_RPBE": [0.5, 0.4, 0.3]}}, "backward": {"rev-vdW-DF2_zero_point_change_to_the_top_eV": 0.01, "rev-vdW-DF2_prefactor_over_the_top_at_300_°C_per_s": "1.4e+12", "log10_rate_constant_per_s": {"rev-vdW-DF2": [7.7, 8.5, 9.0], "r²SCAN+rVV10": [8.8, 9.4, 9.8], "optB88-vdW": [6.0, 7.1, 7.8], "RPBE": [3.6, 5.0, 6.1], "range": [5.2, 4.4, 3.7], "range_without_RPBE": [2.8, 2.3, 2.0]}}}, "in_rev-vdW-DF2": {"apart": {"SiClCH2CHCH2*": "C to 1 Ir; C to 1 Si; Si to 2 Ir", "SiCH2CHCH2*": "C to 1 Si (×2); Si to 4 Ir and 2 Si", "Cl*": "Cl to 1 Si"}, "along_the_path": {"before": {"eV_against_the_top_on_the_structures_mesh": 0.0, "parting_Si9–Cl10_Å": 2.35, "bonded": "C to 1 Ir; C to 1 Si; Si to 2 Ir and 2 Si; Cl to 1 Si"}, "top": {"eV_against_the_top_on_the_structures_mesh": 0.0, "parting_Si9–Cl10_Å": 2.52, "bonded": "C to 1 Ir; C to 1 Si; Si to 2 Ir and 2 Si; Cl to 1 Si"}, "after": {"eV_against_the_top_on_the_structures_mesh": -0.27, "parting_Si9–Cl10_Å": 3.67, "bonded": "C to 1 Ir; C to 1 Si; Si to 3 Ir and 2 Si; Cl to 1 Si"}}, "at_the_top": {"bonds_to_the_slab_Å": {"C1–Ir(s)": [2.2], "C4–Si(s)": [1.92], "Si9–Ir(s)": [2.3, 2.39], "Si9–Si(s)": [2.72, 2.83], "Cl10–Si(s)": [2.28]}, "own_bonds_Å": {"C1–C4": 1.53, "C4–C6": 1.54, "C6–Si9": 1.89, "Si9–Cl10": 2.52}, "bader_charge_e": -0.27, "bader_charges_e": {"C1": -0.12, "C4": -0.58, "C6": -0.68, "Si9": 1.72, "Cl10": -0.69}, "work_function_eV": {"clean": 4.95, "with_it": 4.62}, "d_band_centre_of_the_bonded_atoms_when_clean_eV": -2.1, "largest_move_of_a_slab_atom_Å": 0.27, "wavenumbers_cm-1": "35 102 135 163 214 245 263 294 324 422 462 594 691 707 751 866 981 1005 1040 1084 1139 1167 1238 1377 1394 2915 2922 2931 2976 2991", "structure_Å": "C1 0.00 0.00 1.55; H2 0.99 0.21 1.98; H3 -0.67 0.81 1.87; C4 -0.48 -1.40 1.96; H5 0.14 -1.84 2.76; C6 -1.95 -1.39 2.40; H7 -2.32 -2.40 2.65; H8 -2.09 -0.74 3.28; Si9 -3.02 -0.72 0.99; Cl10 -4.76 0.48 2.36; Ir(s) 0.05 0.10 -0.65; Si(s) -0.19 -2.21 0.24; Si(s) -1.88 -1.08 -1.57; Ir(s) -4.29 -1.44 -0.79; Ir(s) -2.64 1.06 -0.55; Si(s) -5.02 0.91 0.14"}}, "doubts": ["Some of these results are doubtful; see the notes after them."], "notes_on_the_results": {"doubts": ["On a rigid slab the saddle has no imaginary mode, so its lowest one is left out of the rates."]}, "run_times": ["a search for a fragment's poses with the learned potential PET-MAD (106 atoms): 537 s on 16 vCPUs (AMD EPYC).", "a search for a step's saddles with the learned potential PET-MAD (106 atoms): 1,222 s on 16 vCPUs (Intel Xeon).", "rev-vdW-DF2 search for a saddle and its ends in our DFT code, with the learned potential PET-MAD choosing the steps, 2 runs (106 atoms): 444 to 726 s each on 16 vCPUs (AMD EPYC).", "rev-vdW-DF2 relaxation of a slab in our DFT code (96 atoms): 55 s on 16 vCPUs (AMD EPYC).", "rev-vdW-DF2 single point on a slab in our DFT code, with a search for lower electronic states, 3 runs (96 to 106 atoms): 29 to 269 s each on 16 vCPUs (AMD EPYC).", "r²SCAN+rVV10 single point on a slab in our DFT code, with a search for lower electronic states, 2 runs (96 to 106 atoms): 116 to 202 s each on 16 vCPUs (AMD EPYC).", "optB88-vdW single point on a slab in our DFT code, with a search for lower electronic states, 2 runs (96 to 106 atoms): 31 to 39 s each on 16 vCPUs (AMD EPYC).", "RPBE single point on a slab in our DFT code, with a search for lower electronic states, 2 runs (96 to 106 atoms): 21 to 109 s each on 16 vCPUs (AMD EPYC, Intel Xeon).", "searches for saddles and their ends with a learned potential, and not DFT (106 atoms): 8 s on one shared H100.", "rev-vdW-DF2 force constants of an adsorbate by finite differences in our DFT code, 2 runs (106 atoms): 860 to 2,304 s each on 16 vCPUs (Intel Xeon)."]}